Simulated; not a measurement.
{"formula": "YNiPdGe2", "space_group": "I-4m2", "property": "Bader charges", "method": {"name": "r²SCAN, with Bader's analysis of the density", "program": "our DFT code", "known_error": "In our tests on over 100 crystals, our DFT code's and VASP's mean charges of an element differed by 0.01 e in the median, and by about 0.3 e at most, in perchlorates, where our DFT code's match a calculation with all the electrons."}, "notes": ["A Bader charge is not an oxidation state: in a salt it's usually smaller, and in an alloy it also counts how the atoms share the space.", "Our own script averages the atoms' charges, and gives any maximum of the density on a bond between two like atoms of a non-metal or metalloid to those atoms.", "Electrons between the atoms, as in an electride, count as an atom's unless the density has a maximum there."], "values": {"mean_charges_e": {"Y": 1.76, "Ni": -0.26, "Pd": -0.75, "Ge": -0.38}, "mean_basin_volumes_Å3": {"Y": 15.7, "Ni": 14.4, "Pd": 19.0, "Ge": 18.3}}, "structure": {"cell": {"a": 4.145, "c": 9.968}, "sites": [["Y", "2a", 0, 0, 0], ["Ni", "2c", 0, 0.5, 0.25], ["Pd", "2d", 0, 0.5, 0.75], ["Ge", "4e", 0, 0, 0.3765]], "relaxed_in": "r²SCAN", "starting_structure": "a calculated one from the Alexandria database"}, "ground_state": {"method": "r²SCAN", "program": "our DFT code", "energy_above_hull_meV_per_atom": 35, "magnetic_order": "none"}, "run_times": {"this_property": ["Our DFT code, r²SCAN single point with Bader charges (5 atoms, 1,125 k-points): 21 s on 4 vCPUs (AMD EPYC)."]}}